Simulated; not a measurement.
{"formula": "AsSF", "space_group": "P2_1/m", "property": "band gap", "method": {"name": "HSE06, without phonons or spin–orbit coupling, but for the values that name the coupling", "program": "dft", "known_error": "In our tests on 150 semiconductors to which it gave 1 to 4 eV, HSE06 missed the measured gap by 0.3 eV on average, and was up to about 1 eV too narrow in ionic ones."}, "notes": ["HSE06's band edges were sought on its k-mesh, at points where the ground state's bands lie at or near their edges, and where its own levels pointed to a narrower gap. So a place that symmetry doesn't fix is usually taken from those bands, and is only rough.", "Coordinates of k are in the reciprocal axes of the conventional cell."], "caution": "The crystal's structure or ground state is in some doubt; see the notes after the results.", "structure": {"cell": {"a": 4.668, "b": 3.266, "c": 8.117, "beta": 92.7}, "sites": [["As", "2e", 0.2366, 0.25, 0.1702], ["S", "2e", 0.764, 0.25, 0.6393], ["F", "2e", 0.6166, 0.25, 0.1407]], "relaxed_in": "r²SCAN+rVV10", "starting_structure": "a calculated one from the Alexandria database"}, "values": {"band_gap_eV": 3.44, "gap_type": "indirect", "valence_top_at": "near k = (0.25, 0, −0.24)", "conduction_bottom_at": "near k = (0.47, 0, 0.11)", "least_direct_gap_eV": 3.57, "least_direct_gap_at": "near k = (0.47, 0, −0.22)", "band_gap_with_spin_orbit_eV": 3.43}, "ground_state": {"method": "r²SCAN+rVV10", "program": "dft", "energy_above_hull_meV_per_atom": 54, "band_gap_eV": 2.82, "magnetic_order": "none"}, "notes_on_the_results": {"notes": ["The gap with spin–orbit coupling is HSE06's, less the 0.01 eV that the coupling takes from the gap in r²SCAN on this structure.", "The remaining notes are on the crystal's structure and ground state.", "The crystal's relaxation began in space group P-1 with 6 atoms in the primitive cell, and ended within 0.03 Å of the higher symmetry of space group P2_1/m.", "Started from a learned potential's guess instead, DFT relaxes the crystal into another form, with space group C2/m and 20.57 Å³ per atom, which is 5 meV per atom lower."]}, "run_times": {"this_property": ["HSE06 single point with band energies (6 atoms, 80 k-points, bands at 8 k-points): 20 s on 16 vCPUs (AMD EPYC).", "r²SCAN single point, 2 runs (6 atoms): 9 s (80 k-points) and 17 s (324 k-points) on 4 vCPUs (AMD EPYC).", "r²SCAN single point with band energies, 3 runs (6 atoms, 80 k-points): from 10 s (bands at 75 k-points) to 12 s (bands at 60 k-points) on 4 vCPUs (AMD EPYC), summing to 33 s.", "r²SCAN+SOC single point with band energies (6 atoms, 80 k-points, with a search for the band edges over many further k-points): 9 s on 16 vCPUs (AMD EPYC).", "Together these used 12 vCPU-minutes.", "Of these, the runs added for a study of the band edges with spin–orbit coupling (methods run: r²SCAN, r²SCAN+SOC) used 6.3 vCPU-minutes.", "A calculation may also rest on runs that weren't added for it."]}}